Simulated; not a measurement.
{"material": "amorphous Y₂O₃ on InGaP₂", "family": "amorphous insulators on silicon, germanium and other cubic channels", "design": {"channel": "InGaP2", "host": "Y", "guest": null, "share": 0.3, "nitrogen": 0}, "what": "one periodic stack of amorphous Y₂O₃ and InGaP₂(001), with two interfaces", "formula": "Ga24In24Y50O87P40", "method": "A stack is periodic, with two abrupt interfaces on InGaP₂(001), and has no native oxide, interlayer, hydrogen or fixed charge. Both of the channel's faces end in Ga and In. The insulator has just enough extra anions to take the electrons of the faces' cut bonds. The channel is an unstrained, ordered cell of eight atoms, and not a random alloy. The insulator was melted and quenched between the faces by the learned potential PET-MAD, with every mass set to 25 u, under restraints that keep the channel whole, its back bonds free of anions, the anions apart and the film unpolarised. Then r²SCAN relaxed it for up to about eight steps at one k-point, with the channel's inner planes held, and lined up the two sides by the potentials at their atoms. The insulator's edges are medians over 6 cells of the glass alone, which PET-MAD quenched and r²SCAN relaxed. They are from PBE0 with 1/ε∞ of exact exchange, in one snapshot of PET-MAD's zero-point and 300 K vibrations. The channel's edges are HSE06's at r²SCAN's lattice, with the valence edge raised as spin–orbit coupling raises r²SCAN's. The code is our DFT code, but for the channel's lattice and spin–orbit shift and the glass's ε∞, which are VASP's.", "check_against_measurements": {"summary": "This method failed its check, against internal photoemission from one group on 12 channels and photoemission from seven groups on silicon. Between channels, a change in the insulator's conduction edge over the channel's valence edge was 0.68 eV off (root mean square), where 0.5 was allowed and predicting no change gives 0.70. A change of insulator was 0.69 eV off for electrons, against 0.64, and 0.87 for holes, against 0.92. Without silica, both were about twice as far off as predicting no change. Against internal photoemission, the conduction edges of insulators other than silica lay 0.5 eV too low on silicon, on average, and 0.5 eV too high on germanium. Barriers for holes were 0.7 eV too high on average, and Al₂O₃'s and HfO₂'s on silicon 0.9 to 2.3 eV too high. Nine of the alloy channels weren't compared, SiGe among them. The channel's gap, which the barrier for electrons subtracts, is unchecked, as are the density, the permittivity and the bonds.", "properties": {}}, "caveats": ["The potential feels no long-range field, and it sets where the ions near the interface end up, and so the interface's dipole. Melting eight pairs again in r²SCAN moved their mean barriers by up to 0.7 eV, and the standard errors leave that out.", "A stack has a gap if r²SCAN gives it over 0.3 eV at its one k-point. The others are averaged in, and the mean is unsound if they are the majority.", "By our own rule, a cell is partly crystallised if its cations' strongest Bragg peak is over half a perfect crystal's. Glassy ones have 0.15 to 0.4 of it, and some lie between.", "The hybrid's gaps of these glasses can miss those of real films by about 2 eV either way. Silica's is 9.9 eV against a measured 8.9 (Afanas'ev and Stesmans, 2000)."], "this_stack": {"electron_barrier_ev": 1.593, "hole_barrier_ev": 2.129, "r2scan_gap_at_one_k_point_ev": 2.045}, "mean_of_all_stacks": {"electron_barrier_ev": 1.653, "hole_barrier_ev": 2.069, "percent_with_a_gap": 100.0}, "partly_crystallised": false, "strongest_bragg_peak_of_the_cations": 0.407, "mean_atom_of_the_channel_faces": {"bonds_to_insulator_anions": 2.188, "bonds_to_insulator_cations": 0.062, "bonds_along_the_face": 0.0, "share_with_under_four_bonds": 0.062}, "largest_force_left_ev_angstrom": 0.06, "quench_ps": 13.8, "structure_from_learned_potential": {"lattice_angstrom": [[11.355, 0.0, 0.0], [0.0, 11.355, 0.0], [0.0, 0.0, 32.228]], "sites_fractional": [["Ga", 0.9983, 0.0212, 0.4414], ["In", 0.2993, 0.2905, 0.4431], ["Ga", 0.0221, 0.5104, 0.4356], ["In", 0.2302, 0.7607, 0.4604], ["Ga", 0.5135, 0.0078, 0.434], ["In", 0.7286, 0.2376, 0.4353], ["Ga", 0.5103, 0.5163, 0.4363], ["In", 0.781, 0.7956, 0.4461], ["P", 0.1295, 0.3735, 0.3969], ["P", 0.3896, 0.1356, 0.3969], ["P", 0.1211, 0.8843, 0.4037], ["P", 0.3854, 0.6514, 0.4013], ["P", 0.6166, 0.383, 0.394], ["P", 0.8903, 0.1394, 0.3944], ["P", 0.6216, 0.8698, 0.3951], ["P", 0.8863, 0.637, 0.4006], ["Ga", 0.008, 0.2572, 0.3515], ["In", 0.2509, 0.0025, 0.3545], ["Ga", 0.0059, 0.7571, 0.3549], ["In", 0.2605, 0.5128, 0.3546], ["Ga", 0.5025, 0.2536, 0.3506], ["In", 0.7555, 0.0045, 0.3523], ["Ga", 0.5009, 0.7506, 0.352], ["In", 0.7576, 0.5095, 0.3526], ["P", 0.1144, 0.125, 0.3083], ["P", 0.3856, 0.375, 0.3083], ["P", 0.1144, 0.625, 0.3083], ["P", 0.3856, 0.875, 0.3083], ["P", 0.6144, 0.125, 0.3083], ["P", 0.8856, 0.375, 0.3083], ["P", 0.6144, 0.625, 0.3083], ["P", 0.8856, 0.875, 0.3083], ["Ga", 0.0, 0.0, 0.2642], ["In", 0.25, 0.25, 0.2642], ["Ga", 0.0, 0.5, 0.2642], ["In", 0.25, 0.75, 0.2642], ["Ga", 0.5, 0.0, 0.2642], ["In", 0.75, 0.25, 0.2642], ["Ga", 0.5, 0.5, 0.2642], ["In", 0.75, 0.75, 0.2642], ["P", 0.1144, 0.375, 0.2202], ["P", 0.3856, 0.125, 0.2202], ["P", 0.1144, 0.875, 0.2202], ["P", 0.3856, 0.625, 0.2202], ["P", 0.6144, 0.375, 0.2202], ["P", 0.8856, 0.125, 0.2202], ["P", 0.6144, 0.875, 0.2202], ["P", 0.8856, 0.625, 0.2202], ["Ga", 0.0, 0.25, 0.1762], ["In", 0.25, 0.0, 0.1762], ["Ga", 0.0, 0.75, 0.1762], ["In", 0.25, 0.5, 0.1762], ["Ga", 0.5, 0.25, 0.1762], ["In", 0.75, 0.0, 0.1762], ["Ga", 0.5, 0.75, 0.1762], ["In", 0.75, 0.5, 0.1762], ["P", 0.1144, 0.125, 0.1321], ["P", 0.3856, 0.375, 0.1321], ["P", 0.1144, 0.625, 0.1321], ["P", 0.3856, 0.875, 0.1321], ["P", 0.6144, 0.125, 0.1321], ["P", 0.8856, 0.375, 0.1321], ["P", 0.6144, 0.625, 0.1321], ["P", 0.8856, 0.875, 0.1321], ["Ga", 0.009, 0.9908, 0.0882], ["In", 0.2583, 0.2393, 0.0883], ["Ga", 0.9915, 0.507, 0.0882], ["In", 0.2538, 0.7452, 0.0868], ["Ga", 0.5028, 0.9967, 0.0875], ["In", 0.7467, 0.2552, 0.0877], ["Ga", 0.5016, 0.5, 0.088], ["In", 0.7573, 0.7471, 0.085], ["P", 0.1157, 0.3756, 0.0492], ["P", 0.3851, 0.109, 0.0412], ["P", 0.13, 0.8742, 0.0397], ["P", 0.3819, 0.6119, 0.0416], ["P", 0.6198, 0.3885, 0.0431], ["P", 0.8794, 0.1093, 0.0466], ["P", 0.6198, 0.8768, 0.0406], ["P", 0.8871, 0.6216, 0.0376], ["Ga", 0.0091, 0.2346, 0.0161], ["In", 0.2943, 0.9528, 0.9896], ["Ga", 0.0316, 0.732, 0.9963], ["In", 0.2435, 0.4775, 0.9971], ["Ga", 0.4992, 0.253, 0.0067], ["In", 0.7254, 0.0278, 0.9942], ["Ga", 0.5035, 0.7391, 0.0016], ["In", 0.7251, 0.5218, 0.9866], ["O", 0.0899, 0.7098, 0.593], ["O", 0.893, 0.8801, 0.7426], ["Y", 0.6804, 0.2145, 0.9153], ["O", 0.4219, 0.8544, 0.8561], ["Y", 0.0744, 0.0067, 0.5447], ["Y", 0.7752, 0.5305, 0.6193], ["O", 0.4577, 0.3651, 0.5737], ["O", 0.2889, 0.1238, 0.864], ["O", 0.0612, 0.1751, 0.67], ["O", 0.2533, 0.2846, 0.5043], ["Y", 0.7737, 0.4751, 0.5027], ["Y", 0.005, 0.2904, 0.7384], ["Y", 0.2927, 0.7809, 0.6922], ["O", 0.4713, 0.8362, 0.5569], ["O", 0.4026, 0.5942, 0.8955], ["Y", 0.0024, 0.5399, 0.8136], ["O", 0.2058, 0.0263, 0.9388], ["Y", 0.2073, 0.5888, 0.906], ["Y", 0.9936, 0.9166, 0.8015], ["Y", 0.3424, 0.4602, 0.5315], ["O", 0.885, 0.8974, 0.6496], ["Y", 0.1983, 0.3004, 0.8202], ["O", 0.3278, 0.1689, 0.7854], ["Y", 0.5313, 0.7652, 0.621], ["Y", 0.7242, 0.7206, 0.8069], ["Y", 0.4696, 0.4129, 0.9195], ["O", 0.9705, 0.8319, 0.955], ["Y", 0.4996, 0.0372, 0.6886], ["O", 0.5336, 0.6526, 0.8002], ["O", 0.1202, 0.6153, 0.4617], ["O", 0.8774, 0.3609, 0.6878], ["O", 0.795, 0.2122, 0.6174], ["Y", 0.4524, 0.2096, 0.8406], ["Y", 0.3908, 0.2798, 0.7338], ["O", 0.4367, 0.9357, 0.4788], ["O", 0.6313, 0.0939, 0.4587], ["O", 0.0152, 0.5161, 0.7453], ["O", 0.2128, 0.5119, 0.8095], ["Y", 0.4393, 0.0183, 0.5419], ["O", 0.1963, 0.3304, 0.7453], ["O", 0.6193, 0.8993, 0.6578], ["O", 0.1436, 0.6329, 0.971], ["O", 0.3368, 0.676, 0.509], ["Y", 0.5152, 0.7483, 0.9036], ["O", 0.6894, 0.8412, 0.503], ["O", 0.9648, 0.4743, 0.6106], ["Y", 0.2338, 0.0378, 0.7493], ["Y", 0.4345, 0.4635, 0.6363], ["Y", 0.0725, 0.3002, 0.5186], ["O", 0.829, 0.3204, 0.882], ["O", 0.7059, 0.6683, 0.7395], ["O", 0.0465, 0.0953, 0.7575], ["O", 0.0259, 0.5491, 0.8814], ["Y", 0.6263, 0.2804, 0.586], ["Y", 0.2771, 0.777, 0.5721], ["O", 0.4917, 0.2225, 0.9063], ["Y", 0.7416, 0.5095, 0.8853], ["O", 0.1382, 0.8242, 0.5184], ["Y", 0.441, 0.823, 0.788], ["O", 0.6158, 0.1676, 0.9793], ["O", 0.8729, 0.9768, 0.5605], ["O", 0.6185, 0.0844, 0.5577], ["Y", 0.9586, 0.2886, 0.6276], ["O", 0.8175, 0.2499, 0.7708], ["O", 0.5797, 0.1533, 0.6421], ["O", 0.016, 0.3421, 0.8053], ["O", 0.7764, 0.2628, 0.497], ["O", 0.3381, 0.5905, 0.5931], ["Y", 0.1537, 0.5202, 0.6161], ["O", 0.6992, 0.6956, 0.5943], ["O", 0.6515, 0.4026, 0.9385], ["O", 0.3291, 0.133, 0.6876], ["O", 0.2622, 0.0162, 0.5711], ["O", 0.612, 0.5857, 0.4754], ["O", 0.4692, 0.3795, 0.7867], ["O", 0.1999, 0.9174, 0.8006], ["O", 0.0677, 0.1938, 0.5766], ["O", 0.8683, 0.6474, 0.5191], ["Y", 0.9789, 0.7543, 0.8911], ["O", 0.1672, 0.628, 0.6766], ["O", 0.5788, 0.4351, 0.8583], ["Y", 0.0551, 0.6272, 0.5251], ["O", 0.8584, 0.5196, 0.9413], ["O", 0.7363, 0.432, 0.563], ["O", 0.9639, 0.4412, 0.4842], ["O", 0.5647, 0.1703, 0.7324], ["O", 0.0486, 0.1074, 0.4881], ["O", 0.8528, 0.0327, 0.8177], ["O", 0.9295, 0.7375, 0.8234], ["Y", 0.2235, 0.1716, 0.6315], ["Y", 0.9116, 0.2071, 0.8357], ["Y", 0.9971, 0.0195, 0.9358], ["O", 0.3876, 0.4506, 0.7035], ["Y", 0.7532, 0.82, 0.7029], ["O", 0.8777, 0.9394, 0.4672], ["O", 0.6274, 0.8882, 0.7734], ["O", 0.3537, 0.8351, 0.6327], ["Y", 0.5265, 0.572, 0.7314], ["O", 0.3846, 0.9189, 0.7299], ["O", 0.6302, 0.4076, 0.6412], ["Y", 0.8054, 0.7936, 0.553], ["O", 0.3503, 0.6712, 0.7471], ["O", 0.186, 0.4127, 0.9378], ["O", 0.688, 0.6995, 0.8749], ["O", 0.3334, 0.3627, 0.8665], ["Y", 0.6986, 0.2666, 0.6894], ["O", 0.1648, 0.7589, 0.8857], ["O", 0.7774, 0.0752, 0.697], ["Y", 0.9918, 0.3839, 0.9207], ["Y", 0.512, 0.7557, 0.4961], ["Y", 0.7448, 0.0309, 0.6257], ["Y", 0.9697, 0.014, 0.6993], ["Y", 0.4117, 0.5198, 0.8283], ["O", 0.0797, 0.2457, 0.8779], ["O", 0.4184, 0.833, 0.963], ["O", 0.6418, 0.183, 0.8286], ["Y", 0.7594, 0.0644, 0.5106], ["O", 0.5944, 0.6507, 0.9647], ["O", 0.8537, 0.6534, 0.6723], ["O", 0.1263, 0.8882, 0.692], ["O", 0.3821, 0.3361, 0.9764], ["O", 0.8044, 0.0646, 0.937], ["Y", 0.7133, 0.0705, 0.7745], ["O", 0.4095, 0.4236, 0.4662], ["O", 0.7977, 0.5217, 0.8109], ["Y", 0.8332, 0.5274, 0.7248], ["O", 0.5071, 0.6349, 0.6673], ["O", 0.6632, 0.4263, 0.7319], ["O", 0.2473, 0.3576, 0.6314], ["O", 0.1509, 0.4713, 0.5468], ["Y", 0.2449, 0.2192, 0.9194], ["Y", 0.6701, 0.365, 0.7977], ["Y", 0.2398, 0.9349, 0.8682], ["O", 0.0304, 0.215, 0.9614], ["Y", 0.0172, 0.7517, 0.6565], ["Y", 0.2143, 0.5228, 0.7368], ["O", 0.0242, 0.9477, 0.8745]]}, "structure_after_r2scan": {"lattice_angstrom": [[11.355, 0.0, 0.0], [0.0, 11.355, 0.0], [0.0, 0.0, 32.228]], "sites_fractional": [["Ga", 0.988, 0.0134, 0.4412], ["In", 0.2928, 0.2867, 0.4422], ["Ga", 0.0148, 0.5067, 0.4338], ["In", 0.2248, 0.7546, 0.4594], ["Ga", 0.5085, 0.0011, 0.4343], ["In", 0.723, 0.2323, 0.4362], ["Ga", 0.5026, 0.5147, 0.4361], ["In", 0.7808, 0.7748, 0.4529], ["P", 0.1243, 0.3689, 0.3962], ["P", 0.3874, 0.1323, 0.3967], ["P", 0.116, 0.8809, 0.4034], ["P", 0.3802, 0.6498, 0.4005], ["P", 0.6134, 0.381, 0.3946], ["P", 0.8845, 0.136, 0.3945], ["P", 0.6215, 0.86, 0.3982], ["P", 0.8832, 0.6354, 0.3992], ["Ga", 0.0039, 0.2531, 0.3512], ["In", 0.2482, 0.9999, 0.3547], ["Ga", 0.0038, 0.7554, 0.3546], ["In", 0.2567, 0.5095, 0.3547], ["Ga", 0.5008, 0.2515, 0.3509], ["In", 0.7495, 0.9973, 0.3537], ["Ga", 0.5004, 0.7499, 0.3526], ["In", 0.7548, 0.5065, 0.3527], ["P", 0.1144, 0.125, 0.3083], ["P", 0.3856, 0.375, 0.3083], ["P", 0.1144, 0.625, 0.3083], ["P", 0.3856, 0.875, 0.3083], ["P", 0.6144, 0.125, 0.3083], ["P", 0.8856, 0.375, 0.3083], ["P", 0.6144, 0.625, 0.3083], ["P", 0.8856, 0.875, 0.3083], ["Ga", 0.0, 0.0, 0.2642], ["In", 0.25, 0.25, 0.2642], ["Ga", 0.0, 0.5, 0.2642], ["In", 0.25, 0.75, 0.2642], ["Ga", 0.5, 0.0, 0.2642], ["In", 0.75, 0.25, 0.2642], ["Ga", 0.5, 0.5, 0.2642], ["In", 0.75, 0.75, 0.2642], ["P", 0.1144, 0.375, 0.2202], ["P", 0.3856, 0.125, 0.2202], ["P", 0.1144, 0.875, 0.2202], ["P", 0.3856, 0.625, 0.2202], ["P", 0.6144, 0.375, 0.2202], ["P", 0.8856, 0.125, 0.2202], ["P", 0.6144, 0.875, 0.2202], ["P", 0.8856, 0.625, 0.2202], ["Ga", 0.0, 0.25, 0.1762], ["In", 0.25, 0.0, 0.1762], ["Ga", 0.0, 0.75, 0.1762], ["In", 0.25, 0.5, 0.1762], ["Ga", 0.5, 0.25, 0.1762], ["In", 0.75, 0.0, 0.1762], ["Ga", 0.5, 0.75, 0.1762], ["In", 0.75, 0.5, 0.1762], ["P", 0.1144, 0.125, 0.1321], ["P", 0.3856, 0.375, 0.1321], ["P", 0.1144, 0.625, 0.1321], ["P", 0.3856, 0.875, 0.1321], ["P", 0.6144, 0.125, 0.1321], ["P", 0.8856, 0.375, 0.1321], ["P", 0.6144, 0.625, 0.1321], ["P", 0.8856, 0.875, 0.1321], ["Ga", 0.0077, 0.9908, 0.0882], ["In", 0.256, 0.2402, 0.0879], ["Ga", 0.99, 0.5063, 0.0876], ["In", 0.2522, 0.7457, 0.0866], ["Ga", 0.4999, 0.9973, 0.0874], ["In", 0.7458, 0.2565, 0.0875], ["Ga", 0.4994, 0.5021, 0.0878], ["In", 0.757, 0.7454, 0.0846], ["P", 0.1094, 0.3707, 0.0483], ["P", 0.3789, 0.1068, 0.041], ["P", 0.1222, 0.8698, 0.0399], ["P", 0.3754, 0.6089, 0.0415], ["P", 0.6173, 0.39, 0.0432], ["P", 0.8752, 0.1066, 0.047], ["P", 0.6127, 0.873, 0.0418], ["P", 0.8807, 0.6151, 0.0367], ["Ga", 0.0024, 0.2301, 0.0141], ["In", 0.2819, 0.9497, 0.9893], ["Ga", 0.0249, 0.7246, 0.9962], ["In", 0.2374, 0.4701, 0.996], ["Ga", 0.4926, 0.2551, 0.0083], ["In", 0.7162, 0.0246, 0.9969], ["Ga", 0.4938, 0.7392, 0.0016], ["In", 0.7102, 0.5211, 0.983], ["O", 0.065, 0.7011, 0.5894], ["O", 0.8596, 0.8771, 0.7425], ["Y", 0.669, 0.2073, 0.9182], ["O", 0.3974, 0.837, 0.8543], ["Y", 0.0603, 0.0008, 0.5432], ["Y", 0.7445, 0.5228, 0.62], ["O", 0.4408, 0.3561, 0.5703], ["O", 0.2744, 0.1015, 0.8656], ["O", 0.0357, 0.1629, 0.6671], ["O", 0.2389, 0.2824, 0.5027], ["Y", 0.759, 0.4694, 0.5009], ["Y", 0.9824, 0.2765, 0.7354], ["Y", 0.2616, 0.7768, 0.6912], ["O", 0.4524, 0.8317, 0.5574], ["O", 0.3866, 0.5804, 0.895], ["Y", 0.9823, 0.5327, 0.8109], ["O", 0.1834, 0.0169, 0.9399], ["Y", 0.1918, 0.5784, 0.9056], ["Y", 0.9685, 0.9067, 0.8004], ["Y", 0.3257, 0.4554, 0.5293], ["O", 0.8587, 0.8812, 0.6476], ["Y", 0.1787, 0.2998, 0.8161], ["O", 0.3065, 0.1654, 0.7847], ["Y", 0.5123, 0.7516, 0.6197], ["Y", 0.6995, 0.7116, 0.8045], ["Y", 0.4506, 0.3966, 0.9166], ["O", 0.9575, 0.8192, 0.9548], ["Y", 0.4743, 0.0273, 0.6861], ["O", 0.5106, 0.6432, 0.7976], ["O", 0.1165, 0.6074, 0.4607], ["O", 0.8571, 0.3495, 0.6858], ["O", 0.7737, 0.2021, 0.6155], ["Y", 0.4314, 0.1875, 0.8412], ["Y", 0.3697, 0.2719, 0.7305], ["O", 0.4281, 0.9324, 0.4792], ["O", 0.6229, 0.0911, 0.4589], ["O", 0.996, 0.5139, 0.7432], ["O", 0.1958, 0.5009, 0.8067], ["Y", 0.4242, 0.0131, 0.5423], ["O", 0.1743, 0.3208, 0.7421], ["O", 0.5944, 0.8873, 0.657], ["O", 0.1358, 0.6245, 0.971], ["O", 0.3294, 0.6703, 0.5082], ["Y", 0.4963, 0.7383, 0.9027], ["O", 0.6801, 0.8425, 0.5069], ["O", 0.9409, 0.4708, 0.6106], ["Y", 0.2113, 0.0339, 0.7488], ["Y", 0.417, 0.4499, 0.6326], ["Y", 0.0571, 0.2937, 0.5159], ["O", 0.8123, 0.3076, 0.8817], ["O", 0.6848, 0.6556, 0.7387], ["O", 0.0225, 0.0844, 0.755], ["O", 0.0124, 0.5366, 0.879], ["Y", 0.6111, 0.2717, 0.5812], ["Y", 0.2612, 0.7664, 0.5703], ["O", 0.4841, 0.2075, 0.9057], ["Y", 0.7205, 0.4965, 0.8807], ["O", 0.1283, 0.8177, 0.5171], ["Y", 0.4186, 0.8117, 0.7857], ["O", 0.6125, 0.1701, 0.9827], ["O", 0.8612, 0.9713, 0.5609], ["O", 0.6053, 0.0739, 0.5566], ["Y", 0.9364, 0.2813, 0.6249], ["O", 0.7991, 0.2384, 0.7684], ["O", 0.5556, 0.1386, 0.6385], ["O", 0.995, 0.3356, 0.8019], ["O", 0.7651, 0.2591, 0.4985], ["O", 0.3197, 0.581, 0.5914], ["Y", 0.1332, 0.5104, 0.6132], ["O", 0.6831, 0.6903, 0.5922], ["O", 0.6329, 0.399, 0.9366], ["O", 0.3035, 0.1237, 0.6863], ["O", 0.2451, 0.0131, 0.572], ["O", 0.6046, 0.5858, 0.4749], ["O", 0.4488, 0.3881, 0.7789], ["O", 0.1736, 0.9099, 0.7994], ["O", 0.0495, 0.1888, 0.5743], ["O", 0.8513, 0.6564, 0.5099], ["Y", 0.9574, 0.7387, 0.8908], ["O", 0.1449, 0.6187, 0.6735], ["O", 0.5588, 0.4181, 0.8543], ["Y", 0.0386, 0.6219, 0.5215], ["O", 0.8411, 0.5168, 0.9369], ["O", 0.7168, 0.4317, 0.5614], ["O", 0.9504, 0.4414, 0.4829], ["O", 0.5419, 0.1614, 0.7286], ["O", 0.0372, 0.1029, 0.4874], ["O", 0.8312, 0.0257, 0.8172], ["O", 0.9061, 0.7267, 0.8231], ["Y", 0.2006, 0.1621, 0.6288], ["Y", 0.8917, 0.2004, 0.8326], ["Y", 0.9788, 0.0049, 0.9353], ["O", 0.3644, 0.4416, 0.6987], ["Y", 0.7297, 0.8051, 0.7001], ["O", 0.8718, 0.9296, 0.4685], ["O", 0.6026, 0.8765, 0.7726], ["O", 0.3336, 0.8178, 0.6326], ["Y", 0.5058, 0.5567, 0.729], ["O", 0.3574, 0.9122, 0.7291], ["O", 0.6091, 0.3872, 0.6374], ["Y", 0.8006, 0.7874, 0.5554], ["O", 0.3296, 0.6625, 0.7425], ["O", 0.1721, 0.4021, 0.9371], ["O", 0.662, 0.6843, 0.8725], ["O", 0.3179, 0.345, 0.8637], ["Y", 0.6769, 0.254, 0.6854], ["O", 0.1434, 0.7458, 0.8859], ["O", 0.7544, 0.065, 0.6939], ["Y", 0.9744, 0.3774, 0.9182], ["Y", 0.5049, 0.7545, 0.4969], ["Y", 0.7187, 0.0213, 0.6236], ["Y", 0.9445, 0.0015, 0.6964], ["Y", 0.3943, 0.5099, 0.8263], ["O", 0.0622, 0.2396, 0.8745], ["O", 0.4063, 0.8304, 0.9632], ["O", 0.6134, 0.1692, 0.8203], ["Y", 0.748, 0.0518, 0.5101], ["O", 0.5851, 0.6549, 0.9643], ["O", 0.829, 0.6418, 0.6717], ["O", 0.0942, 0.8734, 0.6898], ["O", 0.3773, 0.3383, 0.9778], ["O", 0.7886, 0.0534, 0.9384], ["Y", 0.6961, 0.0562, 0.7706], ["O", 0.4022, 0.4202, 0.4656], ["O", 0.7773, 0.5075, 0.8087], ["Y", 0.8121, 0.515, 0.7237], ["O", 0.5164, 0.6082, 0.6618], ["O", 0.644, 0.4136, 0.7277], ["O", 0.2252, 0.348, 0.6283], ["O", 0.1322, 0.4665, 0.5447], ["Y", 0.2151, 0.2064, 0.9164], ["Y", 0.6445, 0.3491, 0.793], ["Y", 0.2167, 0.9182, 0.8666], ["O", 0.0164, 0.208, 0.9592], ["Y", 0.9917, 0.7348, 0.6535], ["Y", 0.1941, 0.5135, 0.7329], ["O", 0.0025, 0.933, 0.8741]]}, "definitions": "The barrier for holes is the channel's valence edge less the insulator's, and that for electrons is the insulator's conduction edge less the channel's. By our own rule, the glass's valence edge passes over one filled level for every 20 anions, which in oxides usually puts it 0.2 to 0.7 eV under the highest, and with nitrogen can put it further. Its conduction edge passes over up to as many empty levels that are spread over fewer than ten atoms.", "run_times": ["r²SCAN and HSE06 on the channel's crystal in our DFT code (8 atoms): 85 s on 16 vCPUs (Intel Xeon).", "melt, quench and vibrations of the glass with PET-MAD, 6 runs (100 atoms): 794 to 1,457 s each on 4 vCPUs (AMD EPYC, Intel Xeon).", "r²SCAN relaxation of the glass in our DFT code, 6 runs (100 atoms): 71 to 793 s each on 16 vCPUs (AMD EPYC, Intel Xeon).", "levels of the glass in our DFT code, once with HSE06 and twice with dielectric-dependent PBE0, 6 runs (100 atoms): 268 to 374 s each on 16 vCPUs (AMD EPYC, Intel Xeon).", "melt and quench of the insulator on the channel with PET-MAD, 10 runs (225 atoms): 661 to 2,100 s each on 16 vCPUs (AMD EPYC, Intel Xeon).", "r²SCAN relaxation of the stack in our DFT code, 10 runs (225 atoms): 204 to 579 s each on 16 vCPUs (AMD EPYC, Intel Xeon)."]}